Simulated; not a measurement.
{"material": "amorphous Ga₀.₉Zr₀.₁O₁.₅₅ on GaN", "family": "amorphous insulators on GaN and silicon carbide", "design": {"channel": "GaN", "host": "Ga", "guest": "Zr", "share": 0.1, "nitrogen": 0}, "what": "one periodic stack of amorphous Ga₀.₉Zr₀.₁O₁.₅₅ and GaN(0001), with two interfaces", "formula": "Ga164Zr5H18N120O85", "method": "Quenched from the melt with the learned potential PET-MAD, and partly relaxed in r²SCAN with the channel's inner planes held. The barriers use this stack's line-up, HSE06 edges for the channel, and dielectric-dependent PBE0 edges for the vibrating glass. The channel is two mirrored halves, whose backs are capped with hydrogen and face each other across a gap.", "check_against_measurements": {"summary": "Barriers for holes were compared with 18 photoemission values from three groups, mostly of simple oxides on GaN. A change of insulator within one group's values was 0.63 eV off, against 1.03 eV for predicting no change, but among the metal oxides alone it was hardly better than predicting no change. Barriers for electrons failed the same check (1.6 eV off, no better than no change), and oxynitrides, the interface's own dipole and the other properties are unchecked.", "properties": {"barrier for holes": {"bar": "missed, with an error in a change of 0.63 eV, where 0.5 was allowed and predicting no change gives 1.03", "least_change_taken_as_resolved": "0.65 eV"}}, "failed": {"barrier for electrons": "an error in a change of 1.63 eV, against a bar of 0.50 and 1.60 for predicting no change"}}, "known_limit": "Against 12 measured cases on GaN and SiC, ten of this method's conduction edges were within about 0.8 eV, as often high as low. MgO's was about 3 eV too low, and that of an oxide of Al and Ti 1.5 eV too high. So a change in the barrier for electrons between insulators was no better than predicting none.", "caveats": ["By our own rule, a cell is partly crystallised if its cations' strongest Bragg peak is over half a perfect crystal's. Glassy ones have 0.15 to 0.4 of it, and some lie between.", "The hybrid's gaps of these glasses can miss those of real films by about 2 eV either way. Silica's is 9.9 eV against a measured 8.9 (Afanas'ev and Stesmans, 2000), and MgO's barriers on GaN are 2.3 eV for holes and 0.1 for electrons, against a measured 1.2 and 2.8 (Supardan and colleagues, 2019)."], "against_photoemission": "This very pair wasn't compared. In the check's Ga₂O₃ on GaN, the insulator's conduction edge over the channel's valence edge is 0.38 eV below one group's measured value, and the barrier for holes is within 0.1 eV of one group's measured value. This design may miss by another amount.", "quench_ps": 14.4, "partly_crystallised": false, "strongest_bragg_peak_of_the_cations": 0.348, "barriers_ev": {"electrons": 0.452, "holes": 1.316}, "r2scan_gap_at_one_k_point_ev": 2.421, "largest_force_left_ev_angstrom": 0.04, "structure_from_learned_potential": {"lattice_angstrom": [[9.567, 5.524, 0.0], [-9.567, 5.524, 0.0], [0.0, 0.0, 45.5]], "sites_fractional": [["Ga", 0.0037, 0.5011, 0.614], ["Ga", 0.1631, 0.8309, 0.6175], ["Ga", 0.0009, 0.9985, 0.6165], ["Ga", 0.1708, 0.3332, 0.6196], ["Ga", 0.3325, 0.6638, 0.6168], ["Ga", 0.3344, 0.1673, 0.6171], ["Ga", 0.5015, 0.501, 0.6171], ["Ga", 0.6643, 0.8332, 0.6133], ["Ga", 0.4985, 0.9964, 0.6165], ["Ga", 0.6619, 0.3295, 0.6141], ["Ga", 0.8298, 0.6628, 0.6136], ["Ga", 0.8306, 0.1727, 0.618], ["N", 0.1699, 0.6692, 0.6019], ["N", 0.3308, 0.9979, 0.6036], ["N", 0.1669, 0.1673, 0.6031], ["N", 0.3333, 0.4981, 0.6033], ["N", 0.4948, 0.8302, 0.6013], ["N", 0.4977, 0.3342, 0.6018], ["N", 0.6645, 0.6647, 0.6009], ["N", 0.8349, 0.0049, 0.6038], ["N", 0.6618, 0.163, 0.6014], ["N", 0.8328, 0.4962, 0.6015], ["N", 0.9983, 0.8312, 0.6018], ["N", 0.0044, 0.3321, 0.6034], ["Ga", 0.1679, 0.6678, 0.5594], ["Ga", 0.333, 0.9997, 0.5603], ["Ga", 0.1671, 0.1675, 0.5602], ["Ga", 0.333, 0.4994, 0.5602], ["Ga", 0.4985, 0.8328, 0.5591], ["Ga", 0.4992, 0.3336, 0.5594], ["Ga", 0.6657, 0.6657, 0.5588], ["Ga", 0.8343, 0.0016, 0.5601], ["Ga", 0.6661, 0.1656, 0.5592], ["Ga", 0.8333, 0.4994, 0.5589], ["Ga", 0.0005, 0.8335, 0.5593], ["Ga", 0.0011, 0.3323, 0.5602], ["N", 0.0, 0.5, 0.5455], ["N", 0.1667, 0.8333, 0.5455], ["N", 0.0, 0.0, 0.5455], ["N", 0.1667, 0.3333, 0.5455], ["N", 0.3333, 0.6667, 0.5455], ["N", 0.3333, 0.1667, 0.5455], ["N", 0.5, 0.5, 0.5455], ["N", 0.6667, 0.8333, 0.5455], ["N", 0.5, 0.0, 0.5455], ["N", 0.6667, 0.3333, 0.5455], ["N", 0.8333, 0.6667, 0.5455], ["N", 0.8333, 0.1667, 0.5455], ["Ga", 0.0, 0.5, 0.5025], ["Ga", 0.1667, 0.8333, 0.5025], ["Ga", 0.0, 0.0, 0.5025], ["Ga", 0.1667, 0.3333, 0.5025], ["Ga", 0.3333, 0.6667, 0.5025], ["Ga", 0.3333, 0.1667, 0.5025], ["Ga", 0.5, 0.5, 0.5025], ["Ga", 0.6667, 0.8333, 0.5025], ["Ga", 0.5, 0.0, 0.5025], ["Ga", 0.6667, 0.3333, 0.5025], ["Ga", 0.8333, 0.6667, 0.5025], ["Ga", 0.8333, 0.1667, 0.5025], ["N", 0.1667, 0.6667, 0.4884], ["N", 0.3333, 1.0, 0.4884], ["N", 0.1667, 0.1667, 0.4884], ["N", 0.3333, 0.5, 0.4884], ["N", 0.5, 0.8333, 0.4884], ["N", 0.5, 0.3333, 0.4884], ["N", 0.6667, 0.6667, 0.4884], ["N", 0.8333, 1.0, 0.4884], ["N", 0.6667, 0.1667, 0.4884], ["N", 0.8333, 0.5, 0.4884], ["N", 0.0, 0.8333, 0.4884], ["N", 1.0, 0.3333, 0.4884], ["Ga", 0.1667, 0.6667, 0.4454], ["Ga", 0.3333, 1.0, 0.4454], ["Ga", 0.1667, 0.1667, 0.4454], ["Ga", 0.3333, 0.5, 0.4454], ["Ga", 0.5, 0.8333, 0.4454], ["Ga", 0.5, 0.3333, 0.4454], ["Ga", 0.6667, 0.6667, 0.4454], ["Ga", 0.8333, 1.0, 0.4454], ["Ga", 0.6667, 0.1667, 0.4454], ["Ga", 0.8333, 0.5, 0.4454], ["Ga", 0.0, 0.8333, 0.4454], ["Ga", 1.0, 0.3333, 0.4454], ["N", 0.0, 0.5, 0.4313], ["N", 0.1667, 0.8333, 0.4313], ["N", 0.0, 0.0, 0.4313], ["N", 0.1667, 0.3333, 0.4313], ["N", 0.3333, 0.6667, 0.4313], ["N", 0.3333, 0.1667, 0.4313], ["N", 0.5, 0.5, 0.4313], ["N", 0.6667, 0.8333, 0.4313], ["N", 0.5, 0.0, 0.4313], ["N", 0.6667, 0.3333, 0.4313], ["N", 0.8333, 0.6667, 0.4313], ["N", 0.8333, 0.1667, 0.4313], ["Ga", 0.0, 0.5, 0.3883], ["Ga", 0.1667, 0.8333, 0.3883], ["Ga", 0.0, 0.0, 0.3883], ["Ga", 0.1667, 0.3333, 0.3883], ["Ga", 0.3333, 0.6667, 0.3883], ["Ga", 0.3333, 0.1667, 0.3883], ["Ga", 0.5, 0.5, 0.3883], ["Ga", 0.6667, 0.8333, 0.3883], ["Ga", 0.5, 0.0, 0.3883], ["Ga", 0.6667, 0.3333, 0.3883], ["Ga", 0.8333, 0.6667, 0.3883], ["Ga", 0.8333, 0.1667, 0.3883], ["N", 0.1667, 0.6667, 0.3743], ["N", 0.3333, 1.0, 0.3743], ["N", 0.1667, 0.1667, 0.3743], ["N", 0.3333, 0.5, 0.3743], ["N", 0.5, 0.8333, 0.3743], ["N", 0.5, 0.3333, 0.3743], ["N", 0.6667, 0.6667, 0.3743], ["N", 0.8333, 1.0, 0.3743], ["N", 0.6667, 0.1667, 0.3743], ["N", 0.8333, 0.5, 0.3743], ["N", 0.0, 0.8333, 0.3743], ["N", 1.0, 0.3333, 0.3743], ["H", 0.3333, 1.0, 0.3518], ["H", 0.1667, 0.1667, 0.3518], ["H", 0.3333, 0.5, 0.3518], ["H", 0.5, 0.8333, 0.3518], ["H", 0.6667, 0.6667, 0.3518], ["H", 0.6667, 0.1667, 0.3518], ["H", 0.8333, 0.5, 0.3518], ["H", 0.0, 0.8333, 0.3518], ["H", 1.0, 0.3333, 0.3518], ["Ga", 0.0066, 0.4991, 0.9991], ["Ga", 0.1698, 0.8354, 0.999], ["Ga", 0.9989, 0.9941, 0.9994], ["Ga", 0.1732, 0.333, 0.9992], ["Ga", 0.3386, 0.6696, 0.0006], ["Ga", 0.3356, 0.1649, 0.0004], ["Ga", 0.5057, 0.5017, 0.0005], ["Ga", 0.6651, 0.8328, 0.001], ["Ga", 0.5008, 0.0007, 0.0017], ["Ga", 0.6755, 0.3355, 0.0014], ["Ga", 0.8374, 0.6677, 0.0006], ["Ga", 0.8323, 0.1629, 0.0008], ["N", 0.17, 0.6684, 0.0134], ["N", 0.333, 0.9994, 0.0147], ["N", 0.1667, 0.164, 0.0131], ["N", 0.3377, 0.5001, 0.0142], ["N", 0.5014, 0.8348, 0.0151], ["N", 0.5044, 0.3334, 0.0137], ["N", 0.6701, 0.6673, 0.0141], ["N", 0.8345, 0.9974, 0.0146], ["N", 0.6688, 0.1662, 0.0155], ["N", 0.8418, 0.5037, 0.0144], ["N", 0.0031, 0.8318, 0.0144], ["N", 0.0039, 0.3303, 0.0131], ["Ga", 0.1669, 0.6673, 0.0565], ["Ga", 0.3328, 0.9996, 0.0572], ["Ga", 0.1663, 0.1662, 0.0565], ["Ga", 0.3338, 0.4999, 0.057], ["Ga", 0.5002, 0.8335, 0.0575], ["Ga", 0.5006, 0.3332, 0.0569], ["Ga", 0.6673, 0.6668, 0.0571], ["Ga", 0.8337, 0.9997, 0.0571], ["Ga", 0.667, 0.1664, 0.0576], ["Ga", 0.8351, 0.5008, 0.0571], ["Ga", 0.0008, 0.8333, 0.057], ["Ga", 0.0006, 0.3331, 0.0565], ["N", 0.0, 0.5, 0.0711], ["N", 0.1667, 0.8333, 0.0711], ["N", 0.0, 0.0, 0.0711], ["N", 0.1667, 0.3333, 0.0711], ["N", 0.3333, 0.6667, 0.0711], ["N", 0.3333, 0.1667, 0.0711], ["N", 0.5, 0.5, 0.0711], ["N", 0.6667, 0.8333, 0.0711], ["N", 0.5, 0.0, 0.0711], ["N", 0.6667, 0.3333, 0.0711], ["N", 0.8333, 0.6667, 0.0711], ["N", 0.8333, 0.1667, 0.0711], ["Ga", 0.0, 0.5, 0.1142], ["Ga", 0.1667, 0.8333, 0.1142], ["Ga", 0.0, 0.0, 0.1142], ["Ga", 0.1667, 0.3333, 0.1142], ["Ga", 0.3333, 0.6667, 0.1142], ["Ga", 0.3333, 0.1667, 0.1142], ["Ga", 0.5, 0.5, 0.1142], ["Ga", 0.6667, 0.8333, 0.1142], ["Ga", 0.5, 0.0, 0.1142], ["Ga", 0.6667, 0.3333, 0.1142], ["Ga", 0.8333, 0.6667, 0.1142], ["Ga", 0.8333, 0.1667, 0.1142], ["N", 0.1667, 0.6667, 0.1282], ["N", 0.3333, 1.0, 0.1282], ["N", 0.1667, 0.1667, 0.1282], ["N", 0.3333, 0.5, 0.1282], ["N", 0.5, 0.8333, 0.1282], ["N", 0.5, 0.3333, 0.1282], ["N", 0.6667, 0.6667, 0.1282], ["N", 0.8333, 1.0, 0.1282], ["N", 0.6667, 0.1667, 0.1282], ["N", 0.8333, 0.5, 0.1282], ["N", 0.0, 0.8333, 0.1282], ["N", 1.0, 0.3333, 0.1282], ["Ga", 0.1667, 0.6667, 0.1712], ["Ga", 0.3333, 1.0, 0.1712], ["Ga", 0.1667, 0.1667, 0.1712], ["Ga", 0.3333, 0.5, 0.1712], ["Ga", 0.5, 0.8333, 0.1712], ["Ga", 0.5, 0.3333, 0.1712], ["Ga", 0.6667, 0.6667, 0.1712], ["Ga", 0.8333, 1.0, 0.1712], ["Ga", 0.6667, 0.1667, 0.1712], ["Ga", 0.8333, 0.5, 0.1712], ["Ga", 0.0, 0.8333, 0.1712], ["Ga", 1.0, 0.3333, 0.1712], ["N", 0.0, 0.5, 0.1853], ["N", 0.1667, 0.8333, 0.1853], ["N", 0.0, 0.0, 0.1853], ["N", 0.1667, 0.3333, 0.1853], ["N", 0.3333, 0.6667, 0.1853], ["N", 0.3333, 0.1667, 0.1853], ["N", 0.5, 0.5, 0.1853], ["N", 0.6667, 0.8333, 0.1853], ["N", 0.5, 0.0, 0.1853], ["N", 0.6667, 0.3333, 0.1853], ["N", 0.8333, 0.6667, 0.1853], ["N", 0.8333, 0.1667, 0.1853], ["Ga", 0.0, 0.5, 0.2283], ["Ga", 0.1667, 0.8333, 0.2283], ["Ga", 0.0, 0.0, 0.2283], ["Ga", 0.1667, 0.3333, 0.2283], ["Ga", 0.3333, 0.6667, 0.2283], ["Ga", 0.3333, 0.1667, 0.2283], ["Ga", 0.5, 0.5, 0.2283], ["Ga", 0.6667, 0.8333, 0.2283], ["Ga", 0.5, 0.0, 0.2283], ["Ga", 0.6667, 0.3333, 0.2283], ["Ga", 0.8333, 0.6667, 0.2283], ["Ga", 0.8333, 0.1667, 0.2283], ["N", 0.1667, 0.6667, 0.2424], ["N", 0.3333, 1.0, 0.2424], ["N", 0.1667, 0.1667, 0.2424], ["N", 0.3333, 0.5, 0.2424], ["N", 0.5, 0.8333, 0.2424], ["N", 0.5, 0.3333, 0.2424], ["N", 0.6667, 0.6667, 0.2424], ["N", 0.8333, 1.0, 0.2424], ["N", 0.6667, 0.1667, 0.2424], ["N", 0.8333, 0.5, 0.2424], ["N", 0.0, 0.8333, 0.2424], ["N", 1.0, 0.3333, 0.2424], ["H", 0.3333, 1.0, 0.2648], ["H", 0.1667, 0.1667, 0.2648], ["H", 0.3333, 0.5, 0.2648], ["H", 0.5, 0.8333, 0.2648], ["H", 0.6667, 0.6667, 0.2648], ["H", 0.6667, 0.1667, 0.2648], ["H", 0.8333, 0.5, 0.2648], ["H", 0.0, 0.8333, 0.2648], ["H", 1.0, 0.3333, 0.2648], ["Ga", 0.3626, 0.3362, 0.9425], ["O", 0.0756, 0.4938, 0.709], ["O", 0.7272, 0.3387, 0.963], ["O", 0.6527, 0.8286, 0.9602], ["Ga", 0.0509, 0.1681, 0.7738], ["Ga", 0.6782, 0.5903, 0.9348], ["Ga", 0.8422, 0.4719, 0.7971], ["O", 0.5134, 0.5129, 0.6585], ["O", 0.5311, 0.5765, 0.7544], ["Ga", 0.3387, 0.9725, 0.7099], ["O", 0.6516, 0.3377, 0.6546], ["O", 0.8266, 0.4253, 0.757], ["O", 0.5128, 0.1387, 0.7031], ["O", 0.6742, 0.4173, 0.7073], ["O", 0.9767, 0.6412, 0.8115], ["Zr", 0.4615, 0.9734, 0.7855], ["O", 0.8408, 0.6901, 0.8611], ["Ga", 0.9258, 0.5905, 0.8761], ["Ga", 0.9864, 0.2995, 0.714], ["Ga", 0.8078, 0.8292, 0.8826], ["O", 0.8, 0.1234, 0.9608], ["O", 0.8342, 0.3061, 0.8082], ["O", 0.5126, 0.3161, 0.7601], ["O", 0.6766, 0.4586, 0.8072], ["O", 0.0913, 0.5896, 0.8613], ["O", 0.531, 0.1656, 0.918], ["O", 0.2793, 0.446, 0.8527], ["O", 0.9615, 0.9533, 0.96], ["O", 0.8123, 0.2209, 0.6557], ["Ga", 0.0048, 0.8022, 0.938], ["O", 0.6282, 0.1403, 0.8627], ["O", 0.4693, 0.3003, 0.8515], ["O", 0.8149, 0.6602, 0.654], ["O", 0.0309, 0.8861, 0.7931], ["Ga", 0.802, 0.2643, 0.8472], ["O", 0.9944, 0.1458, 0.6997], ["O", 0.5235, 0.6814, 0.6996], ["O", 0.4497, 0.1187, 0.8058], ["O", 0.2694, 0.8115, 0.8039], ["O", 0.4176, 0.3434, 0.9047], ["Ga", 0.6444, 0.2903, 0.7395], ["O", 0.1647, 0.1506, 0.8696], ["O", 0.218, 0.512, 0.7852], ["O", 0.3487, 0.5964, 0.9103], ["O", 0.8009, 0.271, 0.7082], ["Ga", 0.5599, 0.7439, 0.739], ["O", 0.583, 0.943, 0.8147], ["O", 0.4958, 0.0211, 0.9619], ["O", 0.7099, 0.4692, 0.9133], ["O", 0.6717, 0.7233, 0.9121], ["Ga", 0.4018, 0.3881, 0.7436], ["O", 0.7389, 0.7606, 0.8019], ["O", 0.6363, 0.1301, 0.7603], ["O", 0.4368, 0.4343, 0.8027], ["Ga", 0.8701, 0.4607, 0.9355], ["O", 0.3218, 0.6496, 0.6587], ["O", 0.3558, 0.7586, 0.8605], ["O", 0.1738, 0.8681, 0.9585], ["O", 0.0118, 0.5168, 0.6541], ["O", 0.3465, 0.6679, 0.9605], ["Ga", 0.1588, 0.6555, 0.6781], ["O", 0.3438, 0.1808, 0.6573], ["Zr", 0.5431, 0.9269, 0.8691], ["Ga", 0.504, 0.2951, 0.6821], ["O", 0.917, 0.9468, 0.8435], ["Ga", 0.1995, 0.5064, 0.9402], ["Ga", 0.4937, 0.8165, 0.6768], ["Ga", 0.2311, 0.5545, 0.8779], ["O", 0.5189, 0.4962, 0.9589], ["Ga", 0.8341, 0.974, 0.7109], ["O", 0.127, 0.8675, 0.8497], ["O", 0.6357, 0.8089, 0.6524], ["O", 0.9677, 0.2572, 0.7546], ["Ga", 0.8666, 0.8461, 0.7683], ["Zr", 0.5968, 0.3026, 0.886], ["O", 0.9556, 0.6417, 0.6985], ["Ga", 0.1095, 0.7768, 0.7848], ["Ga", 0.6728, 0.6873, 0.6736], ["O", 0.8155, 0.6637, 0.7591], ["O", 0.0914, 0.6757, 0.7521], ["O", 0.864, 0.0452, 0.9069], ["Zr", 0.2357, 0.6014, 0.7475], ["O", 0.2927, 0.4826, 0.7238], ["O", 0.8347, 0.8167, 0.6965], ["O", 0.1046, 0.4014, 0.9054], ["Ga", 0.1708, 0.1502, 0.6774], ["Ga", 0.1948, 0.0594, 0.7447], ["O", 0.0051, 0.0079, 0.7494], ["O", 0.9822, 0.6321, 0.915], ["Ga", 0.3552, 0.0284, 0.9386], ["Ga", 0.4932, 0.2997, 0.808], ["Ga", 0.6339, 0.5747, 0.7859], ["O", 0.9346, 0.2226, 0.8598], ["O", 0.1354, 0.8012, 0.658], ["Ga", 0.3553, 0.4787, 0.6843], ["O", 0.8119, 0.2878, 0.9141], ["Ga", 0.8198, 0.9763, 0.9441], ["Ga", 0.6628, 0.1144, 0.682], ["O", 0.5468, 0.9049, 0.9109], ["O", 0.7939, 0.4134, 0.8627], ["Ga", 0.8048, 0.1807, 0.7776], ["O", 0.426, 0.7793, 0.7548], ["O", 0.5111, 0.9796, 0.6568], ["O", 0.7398, 0.8826, 0.7467], ["O", 0.2151, 0.356, 0.9581], ["Ga", 0.9777, 0.806, 0.6748], ["O", 0.0357, 0.9898, 0.656], ["O", 0.1958, 0.0234, 0.7044], ["O", 0.8605, 0.0645, 0.7964], ["Ga", 0.2078, 0.7591, 0.8425], ["Ga", 0.0277, 0.138, 0.8433], ["Ga", 0.3312, 0.3229, 0.8694], ["O", 0.3168, 0.7982, 0.7011], ["Ga", 0.6663, 0.1647, 0.943], ["Ga", 0.9387, 0.2346, 0.9017], ["O", 0.2014, 0.3303, 0.6609], ["Ga", 0.7333, 0.9088, 0.8203], ["O", 0.6629, 0.9659, 0.6999], ["O", 0.981, 0.881, 0.9035], ["Zr", 0.8332, 0.429, 0.6794], ["Ga", 0.9068, 0.5964, 0.7371], ["Ga", 0.272, 0.4258, 0.8114], ["O", 0.841, 0.6613, 0.9591], ["O", 0.674, 0.8556, 0.8599], ["Ga", 0.95, 0.7981, 0.8297], ["O", 0.1293, 0.2357, 0.8109], ["O", 0.0318, 0.4913, 0.9587], ["O", 0.2338, 0.2333, 0.7575], ["O", 0.3372, 0.172, 0.9593], ["O", 0.3836, 0.3345, 0.7035], ["O", 0.3022, 0.9746, 0.7516], ["Ga", 0.5008, 0.7448, 0.9316], ["O", 0.281, 0.9725, 0.9023], ["Ga", 0.1466, 0.9786, 0.8823]]}, "structure_after_r2scan": {"lattice_angstrom": [[9.567, 5.524, 0.0], [-9.567, 5.524, 0.0], [0.0, 0.0, 45.5]], "sites_fractional": [["Ga", 0.002, 0.5006, 0.6146], ["Ga", 0.1617, 0.8308, 0.6178], ["Ga", 0.0001, 0.9991, 0.6164], ["Ga", 0.1693, 0.333, 0.6193], ["Ga", 0.3314, 0.664, 0.6169], ["Ga", 0.3334, 0.1673, 0.617], ["Ga", 0.5002, 0.5013, 0.6173], ["Ga", 0.6638, 0.8335, 0.6133], ["Ga", 0.4972, 0.996, 0.6166], ["Ga", 0.6605, 0.3294, 0.6143], ["Ga", 0.8283, 0.6631, 0.6139], ["Ga", 0.8286, 0.1724, 0.6181], ["N", 0.1683, 0.6688, 0.6023], ["N", 0.3296, 0.9977, 0.6038], ["N", 0.1662, 0.1674, 0.6031], ["N", 0.3321, 0.4985, 0.6034], ["N", 0.4942, 0.8301, 0.6014], ["N", 0.4966, 0.3348, 0.602], ["N", 0.6634, 0.6648, 0.601], ["N", 0.8341, 0.0053, 0.6037], ["N", 0.66, 0.1631, 0.6015], ["N", 0.8315, 0.4963, 0.6019], ["N", 0.9973, 0.8312, 0.602], ["N", 0.0028, 0.3323, 0.6035], ["Ga", 0.1677, 0.6678, 0.5596], ["Ga", 0.3329, 0.9997, 0.5603], ["Ga", 0.167, 0.1676, 0.5602], ["Ga", 0.333, 0.4995, 0.5602], ["Ga", 0.4983, 0.8328, 0.5592], ["Ga", 0.4991, 0.3337, 0.5595], ["Ga", 0.6656, 0.6656, 0.5588], ["Ga", 0.8343, 0.0018, 0.5601], ["Ga", 0.6658, 0.1657, 0.5593], ["Ga", 0.8332, 0.4994, 0.5591], ["Ga", 0.0004, 0.8335, 0.5594], ["Ga", 0.0009, 0.3325, 0.5603], ["N", 0.0, 0.5, 0.5455], ["N", 0.1667, 0.8333, 0.5455], ["N", 0.0, 0.0, 0.5455], ["N", 0.1667, 0.3333, 0.5455], ["N", 0.3333, 0.6667, 0.5455], ["N", 0.3333, 0.1667, 0.5455], ["N", 0.5, 0.5, 0.5455], ["N", 0.6667, 0.8333, 0.5455], ["N", 0.5, 0.0, 0.5455], ["N", 0.6667, 0.3333, 0.5455], ["N", 0.8333, 0.6667, 0.5455], ["N", 0.8333, 0.1667, 0.5455], ["Ga", 0.0, 0.5, 0.5025], ["Ga", 0.1667, 0.8333, 0.5025], ["Ga", 0.0, 0.0, 0.5025], ["Ga", 0.1667, 0.3333, 0.5025], ["Ga", 0.3333, 0.6667, 0.5025], ["Ga", 0.3333, 0.1667, 0.5025], ["Ga", 0.5, 0.5, 0.5025], ["Ga", 0.6667, 0.8333, 0.5025], ["Ga", 0.5, 0.0, 0.5025], ["Ga", 0.6667, 0.3333, 0.5025], ["Ga", 0.8333, 0.6667, 0.5025], ["Ga", 0.8333, 0.1667, 0.5025], ["N", 0.1667, 0.6667, 0.4884], ["N", 0.3333, 1.0, 0.4884], ["N", 0.1667, 0.1667, 0.4884], ["N", 0.3333, 0.5, 0.4884], ["N", 0.5, 0.8333, 0.4884], ["N", 0.5, 0.3333, 0.4884], ["N", 0.6667, 0.6667, 0.4884], ["N", 0.8333, 1.0, 0.4884], ["N", 0.6667, 0.1667, 0.4884], ["N", 0.8333, 0.5, 0.4884], ["N", 0.0, 0.8333, 0.4884], ["N", 1.0, 0.3333, 0.4884], ["Ga", 0.1667, 0.6667, 0.4454], ["Ga", 0.3333, 1.0, 0.4454], ["Ga", 0.1667, 0.1667, 0.4454], ["Ga", 0.3333, 0.5, 0.4454], ["Ga", 0.5, 0.8333, 0.4454], ["Ga", 0.5, 0.3333, 0.4454], ["Ga", 0.6667, 0.6667, 0.4454], ["Ga", 0.8333, 1.0, 0.4454], ["Ga", 0.6667, 0.1667, 0.4454], ["Ga", 0.8333, 0.5, 0.4454], ["Ga", 0.0, 0.8333, 0.4454], ["Ga", 1.0, 0.3333, 0.4454], ["N", 0.0, 0.5, 0.4313], ["N", 0.1667, 0.8333, 0.4313], ["N", 0.0, 0.0, 0.4313], ["N", 0.1667, 0.3333, 0.4313], ["N", 0.3333, 0.6667, 0.4313], ["N", 0.3333, 0.1667, 0.4313], ["N", 0.5, 0.5, 0.4313], ["N", 0.6667, 0.8333, 0.4313], ["N", 0.5, 0.0, 0.4313], ["N", 0.6667, 0.3333, 0.4313], ["N", 0.8333, 0.6667, 0.4313], ["N", 0.8333, 0.1667, 0.4313], ["Ga", 0.0, 0.5, 0.3883], ["Ga", 0.1667, 0.8333, 0.3883], ["Ga", 0.0, 0.0, 0.3883], ["Ga", 0.1667, 0.3333, 0.3883], ["Ga", 0.3333, 0.6667, 0.3883], ["Ga", 0.3333, 0.1667, 0.3883], ["Ga", 0.5, 0.5, 0.3883], ["Ga", 0.6667, 0.8333, 0.3883], ["Ga", 0.5, 0.0, 0.3883], ["Ga", 0.6667, 0.3333, 0.3883], ["Ga", 0.8333, 0.6667, 0.3883], ["Ga", 0.8333, 0.1667, 0.3883], ["N", 0.1667, 0.6667, 0.3743], ["N", 0.3333, 1.0, 0.3743], ["N", 0.1667, 0.1667, 0.3743], ["N", 0.3333, 0.5, 0.3743], ["N", 0.5, 0.8333, 0.3743], ["N", 0.5, 0.3333, 0.3743], ["N", 0.6667, 0.6667, 0.3743], ["N", 0.8333, 1.0, 0.3743], ["N", 0.6667, 0.1667, 0.3743], ["N", 0.8333, 0.5, 0.3743], ["N", 0.0, 0.8333, 0.3743], ["N", 1.0, 0.3333, 0.3743], ["H", 0.3333, 1.0, 0.3518], ["H", 0.1667, 0.1667, 0.3518], ["H", 0.3333, 0.5, 0.3518], ["H", 0.5, 0.8333, 0.3518], ["H", 0.6667, 0.6667, 0.3518], ["H", 0.6667, 0.1667, 0.3518], ["H", 0.8333, 0.5, 0.3518], ["H", 0.0, 0.8333, 0.3518], ["H", 1.0, 0.3333, 0.3518], ["Ga", 0.0055, 0.5009, 0.999], ["Ga", 0.1684, 0.8369, 0.9989], ["Ga", 0.9979, 0.9966, 0.9996], ["Ga", 0.1721, 0.3349, 0.9994], ["Ga", 0.3379, 0.6709, 0.0006], ["Ga", 0.3346, 0.1666, 0.0005], ["Ga", 0.5044, 0.5032, 0.0006], ["Ga", 0.6641, 0.8344, 0.001], ["Ga", 0.4997, 0.0026, 0.0017], ["Ga", 0.6746, 0.3372, 0.0013], ["Ga", 0.836, 0.6697, 0.0006], ["Ga", 0.8309, 0.1646, 0.0008], ["N", 0.1692, 0.6699, 0.0134], ["N", 0.3319, 0.0009, 0.0147], ["N", 0.1661, 0.166, 0.0133], ["N", 0.337, 0.5017, 0.0143], ["N", 0.5006, 0.8367, 0.0151], ["N", 0.5038, 0.3349, 0.0137], ["N", 0.6689, 0.6688, 0.0141], ["N", 0.8333, 0.9993, 0.0147], ["N", 0.6678, 0.168, 0.0155], ["N", 0.8411, 0.5056, 0.0143], ["N", 0.002, 0.8336, 0.0143], ["N", 0.0028, 0.3321, 0.013], ["Ga", 0.1668, 0.6675, 0.0565], ["Ga", 0.3326, 0.9997, 0.0572], ["Ga", 0.1661, 0.1665, 0.0566], ["Ga", 0.3337, 0.5002, 0.057], ["Ga", 0.5, 0.8338, 0.0575], ["Ga", 0.5005, 0.3334, 0.0569], ["Ga", 0.6671, 0.667, 0.0571], ["Ga", 0.8335, 0.9999, 0.0571], ["Ga", 0.6668, 0.1666, 0.0576], ["Ga", 0.835, 0.5012, 0.057], ["Ga", 0.0006, 0.8335, 0.0569], ["Ga", 0.0005, 0.3332, 0.0565], ["N", 0.0, 0.5, 0.0711], ["N", 0.1667, 0.8333, 0.0711], ["N", 0.0, 0.0, 0.0711], ["N", 0.1667, 0.3333, 0.0711], ["N", 0.3333, 0.6667, 0.0711], ["N", 0.3333, 0.1667, 0.0711], ["N", 0.5, 0.5, 0.0711], ["N", 0.6667, 0.8333, 0.0711], ["N", 0.5, 0.0, 0.0711], ["N", 0.6667, 0.3333, 0.0711], ["N", 0.8333, 0.6667, 0.0711], ["N", 0.8333, 0.1667, 0.0711], ["Ga", 0.0, 0.5, 0.1142], ["Ga", 0.1667, 0.8333, 0.1142], ["Ga", 0.0, 0.0, 0.1142], ["Ga", 0.1667, 0.3333, 0.1142], ["Ga", 0.3333, 0.6667, 0.1142], ["Ga", 0.3333, 0.1667, 0.1142], ["Ga", 0.5, 0.5, 0.1142], ["Ga", 0.6667, 0.8333, 0.1142], ["Ga", 0.5, 0.0, 0.1142], ["Ga", 0.6667, 0.3333, 0.1142], ["Ga", 0.8333, 0.6667, 0.1142], ["Ga", 0.8333, 0.1667, 0.1142], ["N", 0.1667, 0.6667, 0.1282], ["N", 0.3333, 1.0, 0.1282], ["N", 0.1667, 0.1667, 0.1282], ["N", 0.3333, 0.5, 0.1282], ["N", 0.5, 0.8333, 0.1282], ["N", 0.5, 0.3333, 0.1282], ["N", 0.6667, 0.6667, 0.1282], ["N", 0.8333, 1.0, 0.1282], ["N", 0.6667, 0.1667, 0.1282], ["N", 0.8333, 0.5, 0.1282], ["N", 0.0, 0.8333, 0.1282], ["N", 1.0, 0.3333, 0.1282], ["Ga", 0.1667, 0.6667, 0.1712], ["Ga", 0.3333, 1.0, 0.1712], ["Ga", 0.1667, 0.1667, 0.1712], ["Ga", 0.3333, 0.5, 0.1712], ["Ga", 0.5, 0.8333, 0.1712], ["Ga", 0.5, 0.3333, 0.1712], ["Ga", 0.6667, 0.6667, 0.1712], ["Ga", 0.8333, 1.0, 0.1712], ["Ga", 0.6667, 0.1667, 0.1712], ["Ga", 0.8333, 0.5, 0.1712], ["Ga", 0.0, 0.8333, 0.1712], ["Ga", 1.0, 0.3333, 0.1712], ["N", 0.0, 0.5, 0.1853], ["N", 0.1667, 0.8333, 0.1853], ["N", 0.0, 0.0, 0.1853], ["N", 0.1667, 0.3333, 0.1853], ["N", 0.3333, 0.6667, 0.1853], ["N", 0.3333, 0.1667, 0.1853], ["N", 0.5, 0.5, 0.1853], ["N", 0.6667, 0.8333, 0.1853], ["N", 0.5, 0.0, 0.1853], ["N", 0.6667, 0.3333, 0.1853], ["N", 0.8333, 0.6667, 0.1853], ["N", 0.8333, 0.1667, 0.1853], ["Ga", 0.0, 0.5, 0.2283], ["Ga", 0.1667, 0.8333, 0.2283], ["Ga", 0.0, 0.0, 0.2283], ["Ga", 0.1667, 0.3333, 0.2283], ["Ga", 0.3333, 0.6667, 0.2283], ["Ga", 0.3333, 0.1667, 0.2283], ["Ga", 0.5, 0.5, 0.2283], ["Ga", 0.6667, 0.8333, 0.2283], ["Ga", 0.5, 0.0, 0.2283], ["Ga", 0.6667, 0.3333, 0.2283], ["Ga", 0.8333, 0.6667, 0.2283], ["Ga", 0.8333, 0.1667, 0.2283], ["N", 0.1667, 0.6667, 0.2424], ["N", 0.3333, 1.0, 0.2424], ["N", 0.1667, 0.1667, 0.2424], ["N", 0.3333, 0.5, 0.2424], ["N", 0.5, 0.8333, 0.2424], ["N", 0.5, 0.3333, 0.2424], ["N", 0.6667, 0.6667, 0.2424], ["N", 0.8333, 1.0, 0.2424], ["N", 0.6667, 0.1667, 0.2424], ["N", 0.8333, 0.5, 0.2424], ["N", 0.0, 0.8333, 0.2424], ["N", 1.0, 0.3333, 0.2424], ["H", 0.3333, 1.0, 0.2648], ["H", 0.1667, 0.1667, 0.2648], ["H", 0.3333, 0.5, 0.2648], ["H", 0.5, 0.8333, 0.2648], ["H", 0.6667, 0.6667, 0.2648], ["H", 0.6667, 0.1667, 0.2648], ["H", 0.8333, 0.5, 0.2648], ["H", 0.0, 0.8333, 0.2648], ["H", 1.0, 0.3333, 0.2648], ["Ga", 0.3591, 0.3392, 0.9426], ["O", 0.0788, 0.5007, 0.7096], ["O", 0.7252, 0.3414, 0.9629], ["O", 0.6498, 0.8323, 0.9604], ["Ga", 0.0507, 0.1764, 0.7735], ["Ga", 0.6746, 0.5947, 0.9347], ["Ga", 0.8359, 0.4771, 0.7978], ["O", 0.5108, 0.5174, 0.6587], ["O", 0.5327, 0.5854, 0.7545], ["Ga", 0.3347, 0.9728, 0.7102], ["O", 0.6479, 0.3406, 0.6548], ["O", 0.8229, 0.4332, 0.7576], ["O", 0.5082, 0.1376, 0.7026], ["O", 0.6663, 0.4169, 0.7077], ["O", 0.9707, 0.6449, 0.8127], ["Zr", 0.4549, 0.9808, 0.7858], ["O", 0.8323, 0.6955, 0.862], ["Ga", 0.917, 0.595, 0.8764], ["Ga", 0.9837, 0.3054, 0.7144], ["Ga", 0.8022, 0.8392, 0.8832], ["O", 0.7958, 0.1258, 0.9609], ["O", 0.8276, 0.3112, 0.8087], ["O", 0.5067, 0.3211, 0.7606], ["O", 0.6707, 0.465, 0.8075], ["O", 0.0838, 0.5944, 0.8622], ["O", 0.5263, 0.1717, 0.918], ["O", 0.2735, 0.4541, 0.8524], ["O", 0.9606, 0.9602, 0.9602], ["O", 0.8062, 0.2197, 0.6556], ["Ga", 0.0021, 0.805, 0.9378], ["O", 0.6198, 0.1463, 0.8631], ["O", 0.4614, 0.3063, 0.8513], ["O", 0.8132, 0.6619, 0.6545], ["O", 0.0237, 0.8895, 0.7946], ["Ga", 0.7942, 0.2687, 0.8477], ["O", 0.9929, 0.1511, 0.7005], ["O", 0.5265, 0.6892, 0.7], ["O", 0.4422, 0.1255, 0.8062], ["O", 0.2639, 0.8203, 0.805], ["O", 0.4097, 0.3475, 0.9045], ["Ga", 0.6418, 0.299, 0.7409], ["O", 0.1564, 0.1576, 0.8697], ["O", 0.2156, 0.521, 0.7842], ["O", 0.3439, 0.6013, 0.9101], ["O", 0.8011, 0.2789, 0.708], ["Ga", 0.5605, 0.7531, 0.7392], ["O", 0.5771, 0.9512, 0.8151], ["O", 0.4928, 0.0272, 0.962], ["O", 0.704, 0.4721, 0.9134], ["O", 0.6632, 0.7255, 0.9121], ["Ga", 0.4009, 0.3979, 0.7434], ["O", 0.7331, 0.7683, 0.8025], ["O", 0.6332, 0.1383, 0.7611], ["O", 0.4326, 0.4443, 0.803], ["Ga", 0.8671, 0.4619, 0.9352], ["O", 0.3217, 0.6536, 0.6589], ["O", 0.3482, 0.7641, 0.8612], ["O", 0.1705, 0.8707, 0.9585], ["O", 0.0085, 0.5165, 0.6548], ["O", 0.3454, 0.6694, 0.9606], ["Ga", 0.1578, 0.6561, 0.6783], ["O", 0.3416, 0.1822, 0.6573], ["Zr", 0.535, 0.9333, 0.8696], ["Ga", 0.4997, 0.2935, 0.6826], ["O", 0.9104, 0.9522, 0.8446], ["Ga", 0.1969, 0.5092, 0.94], ["Ga", 0.4964, 0.8195, 0.6764], ["Ga", 0.2244, 0.5595, 0.878], ["O", 0.5163, 0.4981, 0.959], ["Ga", 0.8328, 0.9794, 0.7108], ["O", 0.1186, 0.872, 0.8507], ["O", 0.6385, 0.8128, 0.6525], ["O", 0.9626, 0.2612, 0.7549], ["Ga", 0.865, 0.8542, 0.7691], ["Zr", 0.5878, 0.308, 0.8857], ["O", 0.9477, 0.6418, 0.6991], ["Ga", 0.1021, 0.78, 0.786], ["Ga", 0.6718, 0.6901, 0.6742], ["O", 0.8148, 0.6729, 0.7597], ["O", 0.0892, 0.6835, 0.7528], ["O", 0.8571, 0.0451, 0.9069], ["Zr", 0.2358, 0.6123, 0.7465], ["O", 0.2964, 0.4915, 0.7237], ["O", 0.8347, 0.822, 0.6968], ["O", 0.1007, 0.403, 0.9054], ["Ga", 0.1701, 0.1522, 0.6771], ["Ga", 0.1969, 0.0699, 0.7445], ["O", 0.0077, 0.015, 0.7505], ["O", 0.9764, 0.6347, 0.9152], ["Ga", 0.3525, 0.0338, 0.9384], ["Ga", 0.4867, 0.3069, 0.8076], ["Ga", 0.6284, 0.5838, 0.7872], ["O", 0.9261, 0.2251, 0.8598], ["O", 0.1322, 0.8008, 0.6585], ["Ga", 0.3524, 0.479, 0.6842], ["O", 0.8097, 0.2897, 0.9142], ["Ga", 0.8171, 0.98, 0.9445], ["Ga", 0.6591, 0.1177, 0.6821], ["O", 0.5411, 0.9106, 0.9114], ["O", 0.786, 0.4183, 0.8629], ["Ga", 0.8012, 0.1858, 0.7783], ["O", 0.4268, 0.788, 0.7553], ["O", 0.5076, 0.9787, 0.6569], ["O", 0.7409, 0.8916, 0.7469], ["O", 0.2128, 0.3598, 0.9584], ["Ga", 0.9758, 0.8084, 0.6752], ["O", 0.0338, 0.9917, 0.6562], ["O", 0.1931, 0.0264, 0.7046], ["O", 0.8567, 0.0707, 0.7976], ["Ga", 0.1998, 0.7643, 0.8434], ["Ga", 0.0202, 0.1433, 0.8425], ["Ga", 0.3236, 0.3294, 0.8692], ["O", 0.3086, 0.7961, 0.7026], ["Ga", 0.6625, 0.1678, 0.9424], ["Ga", 0.9352, 0.2358, 0.9015], ["O", 0.1997, 0.3315, 0.6607], ["Ga", 0.725, 0.9149, 0.8209], ["O", 0.6616, 0.9709, 0.7002], ["O", 0.9752, 0.8849, 0.9041], ["Zr", 0.8283, 0.4344, 0.6794], ["Ga", 0.9051, 0.6049, 0.738], ["Ga", 0.2668, 0.435, 0.811], ["O", 0.8368, 0.6674, 0.9591], ["O", 0.666, 0.8624, 0.8605], ["Ga", 0.942, 0.8034, 0.8307], ["O", 0.1256, 0.2441, 0.8108], ["O", 0.0298, 0.4949, 0.9585], ["O", 0.2334, 0.2429, 0.7574], ["O", 0.3335, 0.1755, 0.9595], ["O", 0.3796, 0.3352, 0.7036], ["O", 0.3028, 0.9835, 0.7515], ["Ga", 0.4982, 0.7485, 0.9313], ["O", 0.2741, 0.9793, 0.9025], ["Ga", 0.1397, 0.9866, 0.8826]]}, "definitions": "The barrier for holes is the channel's valence edge less the insulator's, and that for electrons is the insulator's conduction edge less the channel's. By our own rule, the glass's valence edge passes over one filled level for every 20 anions, which in oxides usually puts it 0.2 to 0.7 eV under the highest, and with nitrogen can put it further. Its conduction edge passes over up to as many empty levels that are spread over fewer than ten atoms.", "run_times": ["r²SCAN and HSE06 on the channel's crystal (4 atoms): 11 s on 16 vCPUs (Intel Xeon).", "melt, quench and vibrations of the glass with PET-MAD, 6 runs (120 atoms): 2,066 to 2,532 s each on 4 vCPUs (AMD EPYC).", "r²SCAN relaxation of the glass in the DFT code, 6 runs (120 atoms): 149 to 357 s each on 16 vCPUs (AMD EPYC, Intel Xeon).", "levels of the glass in the DFT code, once with HSE06 and twice with dielectric-dependent PBE0, 6 runs (120 atoms): 392 to 522 s each on 16 vCPUs (AMD EPYC).", "melt and quench of the insulator on the channel with PET-MAD, 10 runs (302 atoms): 672 to 1,712 s each on 16 vCPUs (AMD EPYC, Intel Xeon).", "r²SCAN relaxation of the stack in the DFT code, 10 runs (392 atoms): 501 to 962 s each on 16 vCPUs (Intel Xeon)."]}